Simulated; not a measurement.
{"formula": "Ba3SrCa2Te6", "space_group": "C2/m", "property": "Bader charges", "method": {"name": "r²SCAN+rVV10, with Bader's analysis of the density", "program": "our DFT code", "known_error": "In our tests on over 100 crystals, our DFT code's and VASP's mean charges of an element differed by 0.01 e in the median, and by about 0.3 e at most, in perchlorates, where our DFT code's match a calculation with all the electrons."}, "notes": ["A Bader charge is not an oxidation state: in a salt it's usually smaller, and in an alloy it also counts how the atoms share the space.", "Our own script averages the atoms' charges, and gives any maximum of the density on a bond between two like atoms of a non-metal or metalloid to those atoms.", "The values leave out spin–orbit coupling.", "The remaining notes are on the crystal's structure and ground state.", "The gap in r²SCAN+rVV10 is typically 20 to 30% too narrow, by our tests.", "With spin–orbit coupling a gap in r²SCAN+rVV10 is usually too narrow, so it needn't be nearer the real one than the gap without."], "structure": {"cell": {"a": 20.774, "b": 4.76, "c": 9.539, "beta": 103.43}, "sites": [["Ba", "2a", 0, 0, 0], ["Ba", "4i", 0.3341, 0, 0.6678], ["Sr", "2c", 0, 0, 0.5], ["Ca", "4i", 0.3321, 0, 0.165], ["Te", "4i", 0.1645, 0, 0.5994], ["Te", "4i", 0.1722, 0, 0.0693], ["Te", "4i", 0.4934, 0, 0.2552]], "relaxed_in": "r²SCAN+rVV10", "starting_structure": "a calculated one from the Alexandria database"}, "values": {"mean_charges_e": {"Ba": 1.4, "Sr": 1.48, "Ca": 1.5, "Te": -1.44}, "mean_basin_volumes_Å3": {"Ba": 29.0, "Sr": 20.5, "Ca": 15.6, "Te": 53.3}}, "ground_state": {"method": "r²SCAN+rVV10", "program": "our DFT code", "energy_above_hull_meV_per_atom": 23, "magnetic_order": "none"}, "run_times": {"this_property": ["Our DFT code, r²SCAN+rVV10 single point with Bader charges (12 atoms, 96 k-points): 21 s on 16 vCPUs (AMD EPYC)."]}}